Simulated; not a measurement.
{"series": "A molecule breaks one of its bonds on a bare surface (the surface: bare zinc-blende ZnS(110))", "what_changes": "the etchant", "about": "These values are gathered from the members' own records, and the series may have further members that aren't given here. A pair of members is compared in the methods that have both. The methods disagree on it if two put it in opposite orders, each by more than any stated margin, and it's otherwise too close to tell if one is within that margin. Signs are counted likewise. A percentage is null where the mean size is within the margin. Agreement between methods doesn't show that they're right.", "quantities": [{"quantity": "the barrier from the lowest earlier minimum on the surface to the saddle, in eV", "methods_and_checks": ["Plane-wave PAW DFT on slabs in the DFT code, with no zero-point terms. A learned potential proposed the structures, r²SCAN+rVV10 converged them, and any other method is a single point on those. This sort of step hasn't been checked against measurements. Where 17 saddles from the same search were set against experiments, mostly for small molecules on silicon and metals, r²SCAN+rVV10's energy from the gas was off by 0.38 eV on average (70% of their mean size), and too low in 16. RPBE has no dispersion term, so can put a state that dispersion binds, as it does a large adsorbed molecule, far too high. The methods' agreement is therefore also counted without it."], "members": [{"member": "Br₂", "note": "Its own record lists a doubt. DFT also followed a path whose top lies 0.23 eV lower. It was passed over for a side reaction or for its product, so there may be an easier way. Its path leads to Br (on 1 S) + Br (on 2 Zn), in a form 0.68 eV above the lowest product found in r²SCAN+rVV10. The barrier to that one wasn't calculated.", "r²SCAN+rVV10": 0.43, "HSE06-D3(BJ)": 0.31, "rev-vdW-DF2": 0.43, "RPBE": 0.43, "ωB97M-V": 0.01}, {"member": "CCl₄", "note": "Its own record lists a doubt. Its saddle is very loose, or another motion's. Its path leads to CCl₃ (near the surface, with no covalent bond to it) + Cl (on 1 Zn), in a form 1.38 eV above the lowest product found in r²SCAN+rVV10. The barrier to that one wasn't calculated.", "r²SCAN+rVV10": 0.98, "HSE06-D3(BJ)": 1.27, "rev-vdW-DF2": 0.92, "RPBE": 0.95}, {"member": "CF₃I", "r²SCAN+rVV10": 1.93, "HSE06-D3(BJ)": 2.2, "rev-vdW-DF2": 1.79, "RPBE": 1.87}, {"member": "CHF₃", "r²SCAN+rVV10": 1.6, "HSE06-D3(BJ)": 1.88, "rev-vdW-DF2": 1.56, "RPBE": 1.87, "ωB97M-V": 1.88}, {"member": "CH₂F₂", "r²SCAN+rVV10": 1.29, "HSE06-D3(BJ)": 1.5, "rev-vdW-DF2": 1.24, "RPBE": 1.47, "ωB97M-V": 1.56}, {"member": "CH₃Cl", "r²SCAN+rVV10": 0.97, "HSE06-D3(BJ)": 1.11, "rev-vdW-DF2": 0.94, "RPBE": 1.12, "ωB97M-V": 1.24}, {"member": "CH₃F", "r²SCAN+rVV10": 1.11, "HSE06-D3(BJ)": 1.29, "rev-vdW-DF2": 1.06, "RPBE": 1.3, "ωB97M-V": 1.35}, {"member": "COF₂", "note": "Its own record lists a doubt. DFT also followed a path whose top lies 0.21 eV lower. It was passed over for a side reaction or for its product, so there may be an easier way.", "r²SCAN+rVV10": 0.96, "HSE06-D3(BJ)": 1.15, "rev-vdW-DF2": 0.92, "RPBE": 1.12, "ωB97M-V": 1.19}, {"member": "ClF₃", "note": "Its own record lists a doubt. Its path leads to ClF₂ (on 1 S and 1 Zn) + F (on 1 Zn), in a form 1.66 eV above the lowest product found in r²SCAN+rVV10. The barrier to that one wasn't calculated.", "r²SCAN+rVV10": 0.08, "HSE06-D3(BJ)": 0.19, "rev-vdW-DF2": 0.08, "RPBE": 0.25}, {"member": "Cl₂", "note": "A path with no barrier was found."}, {"member": "F₂", "note": "A path with no barrier was found."}, {"member": "NF₃", "note": "Its path leads to F (on 1 Zn) + NF₂ (on 1 S), in a form 0.53 eV above the lowest product found in r²SCAN+rVV10. The barrier to that one wasn't calculated.", "r²SCAN+rVV10": 0.32, "HSE06-D3(BJ)": 0.78, "rev-vdW-DF2": 0.22, "RPBE": 0.41, "ωB97M-V": 0.96}, {"member": "PF₃", "note": "At the saddle S56–P61 is 2.59 Å and the angle S56–P61–F62 is 74°, so S56 comes from the side, and not from behind the bond. ", "r²SCAN+rVV10": 1.61, "HSE06-D3(BJ)": 1.69, "rev-vdW-DF2": 1.39, "RPBE": 1.38, "ωB97M-V": 1.69}, {"member": "SF₄", "r²SCAN+rVV10": 1.23, "HSE06-D3(BJ)": 1.48, "rev-vdW-DF2": 1.15, "RPBE": 1.31, "ωB97M-V": 1.58}, {"member": "SF₆", "note": "The path rises with no saddle."}, {"member": "SOCl₂", "note": "Its own record lists a doubt. Its saddle is very loose, or another motion's. Its path leads to Cl (on 1 Zn) + SOCl (on 1 S), in a form 0.53 eV above the lowest product found in r²SCAN+rVV10. The barrier to that one wasn't calculated.", "r²SCAN+rVV10": 0.31, "HSE06-D3(BJ)": 0.33, "rev-vdW-DF2": 0.21, "RPBE": 0.3, "ωB97M-V": 0.47}, {"member": "XeF₂", "r²SCAN+rVV10": 0.47, "HSE06-D3(BJ)": 0.63, "rev-vdW-DF2": 0.36, "RPBE": 0.53}], "agreement": {"margin": 0.03, "all methods but RPBE": {"on_each_member's_sign": {"agree": 13, "disagree": 0, "too_close_to_tell": 1}, "on_each_pair's_order": {"agree": 80, "disagree": 5, "too_close_to_tell": 6}}, "all methods": {"on_each_member's_sign": {"agree": 13, "disagree": 0, "too_close_to_tell": 1}, "on_each_pair's_order": {"agree": 77, "disagree": 8, "too_close_to_tell": 6}}, "HSE06-D3(BJ) against r²SCAN+rVV10": {"on_each_member's_sign": {"agree": 14, "disagree": 0}, "on_each_pair's_order": {"agree": 81, "disagree": 2, "too_close_to_tell": 8}, "mean_difference": 0.18, "mean_absolute_difference_as_percent_of_the_mean_size": 20.8, "mean_absolute_difference_in_changes_between_members_as_percent_of_their_mean_size": 23.5}, "rev-vdW-DF2 against r²SCAN+rVV10": {"on_each_member's_sign": {"agree": 14, "disagree": 0}, "on_each_pair's_order": {"agree": 85, "disagree": 1, "too_close_to_tell": 5}, "mean_difference": -0.0729, "mean_absolute_difference_as_percent_of_the_mean_size": 7.7, "mean_absolute_difference_in_changes_between_members_as_percent_of_their_mean_size": 9.9}, "ωB97M-V against r²SCAN+rVV10": {"on_each_member's_sign": {"agree": 9, "disagree": 0, "too_close_to_tell": 1}, "on_each_pair's_order": {"agree": 39, "disagree": 2, "too_close_to_tell": 4}, "mean_difference": 0.21, "mean_absolute_difference_as_percent_of_the_mean_size": 29.9, "mean_absolute_difference_in_changes_between_members_as_percent_of_their_mean_size": 47.0}, "RPBE against r²SCAN+rVV10": {"on_each_member's_sign": {"agree": 14, "disagree": 0}, "on_each_pair's_order": {"agree": 82, "disagree": 1, "too_close_to_tell": 8}, "mean_difference": 0.0729, "mean_absolute_difference_as_percent_of_the_mean_size": 12.6, "mean_absolute_difference_in_changes_between_members_as_percent_of_their_mean_size": 22.4}}}, {"quantity": "the largest rise on the whole way from the reactants to the products, any desorption included, in eV", "methods_and_checks": ["Plane-wave PAW DFT on slabs in the DFT code, with no zero-point terms. A learned potential proposed the structures, r²SCAN+rVV10 converged them, and any other method is a single point on those. This sort of step hasn't been checked against measurements. Where 17 saddles from the same search were set against experiments, mostly for small molecules on silicon and metals, r²SCAN+rVV10's energy from the gas was off by 0.38 eV on average (70% of their mean size), and too low in 16. RPBE has no dispersion term, so can put a state that dispersion binds, as it does a large adsorbed molecule, far too high. The methods' agreement is therefore also counted without it."], "members": [{"member": "Br₂", "note": "Its own record lists a doubt. Its path leads to Br (on 1 S) + Br (on 2 Zn), in a form 0.68 eV above the lowest product found in r²SCAN+rVV10. The barrier to that one wasn't calculated.", "r²SCAN+rVV10": 0.43, "HSE06-D3(BJ)": 0.31, "rev-vdW-DF2": 0.43, "RPBE": 0.43, "ωB97M-V": 0.01}, {"member": "CCl₄", "note": "Its own record lists a doubt. Its saddle is very loose, or another motion's. Its path leads to CCl₃ (near the surface, with no covalent bond to it) + Cl (on 1 Zn), in a form 1.38 eV above the lowest product found in r²SCAN+rVV10. The barrier to that one wasn't calculated.", "r²SCAN+rVV10": 0.98, "HSE06-D3(BJ)": 1.27, "rev-vdW-DF2": 0.92, "RPBE": 1.35}, {"member": "CF₃I", "r²SCAN+rVV10": 1.93, "HSE06-D3(BJ)": 2.2, "rev-vdW-DF2": 1.79, "RPBE": 1.98}, {"member": "CHF₃", "r²SCAN+rVV10": 1.6, "HSE06-D3(BJ)": 1.88, "rev-vdW-DF2": 1.56, "RPBE": 2.01, "ωB97M-V": 1.88}, {"member": "CH₂F₂", "r²SCAN+rVV10": 1.29, "HSE06-D3(BJ)": 1.5, "rev-vdW-DF2": 1.24, "RPBE": 1.56, "ωB97M-V": 1.56}, {"member": "CH₃Cl", "r²SCAN+rVV10": 0.97, "HSE06-D3(BJ)": 1.11, "rev-vdW-DF2": 0.94, "RPBE": 1.17, "ωB97M-V": 1.24}, {"member": "CH₃F", "r²SCAN+rVV10": 1.11, "HSE06-D3(BJ)": 1.29, "rev-vdW-DF2": 1.06, "RPBE": 1.33, "ωB97M-V": 1.35}, {"member": "COF₂", "note": "Its own record lists a doubt.", "r²SCAN+rVV10": 0.96, "HSE06-D3(BJ)": 1.15, "rev-vdW-DF2": 0.92, "RPBE": 1.21, "ωB97M-V": 1.19}, {"member": "ClF₃", "note": "Its own record lists a doubt. Its path leads to ClF₂ (on 1 S and 1 Zn) + F (on 1 Zn), in a form 1.66 eV above the lowest product found in r²SCAN+rVV10. The barrier to that one wasn't calculated.", "r²SCAN+rVV10": 0.08, "HSE06-D3(BJ)": 0.19, "rev-vdW-DF2": 0.08, "RPBE": 0.25}, {"member": "Cl₂", "note": "A path with no barrier was found. The rise from the adsorbed complex is unknown."}, {"member": "F₂", "note": "No saddle was found.", "r²SCAN+rVV10": 0.0}, {"member": "NF₃", "note": "Its path leads to F (on 1 Zn) + NF₂ (on 1 S), in a form 0.53 eV above the lowest product found in r²SCAN+rVV10. The barrier to that one wasn't calculated.", "r²SCAN+rVV10": 0.32, "HSE06-D3(BJ)": 0.78, "rev-vdW-DF2": 0.22, "RPBE": 0.64, "ωB97M-V": 0.96}, {"member": "PF₃", "note": "At the saddle S56–P61 is 2.59 Å and the angle S56–P61–F62 is 74°, so S56 comes from the side, and not from behind the bond. ", "r²SCAN+rVV10": 1.61, "HSE06-D3(BJ)": 1.69, "rev-vdW-DF2": 1.39, "RPBE": 1.52, "ωB97M-V": 1.69}, {"member": "SF₄", "r²SCAN+rVV10": 1.23, "HSE06-D3(BJ)": 1.48, "rev-vdW-DF2": 1.15, "RPBE": 1.37, "ωB97M-V": 1.58}, {"member": "SF₆", "note": "Other bonds changed too, so its value isn't this step's."}, {"member": "SOCl₂", "note": "Its own record lists a doubt. Its saddle is very loose, or another motion's. Its path leads to Cl (on 1 Zn) + SOCl (on 1 S), in a form 0.53 eV above the lowest product found in r²SCAN+rVV10. The barrier to that one wasn't calculated.", "r²SCAN+rVV10": 0.31, "HSE06-D3(BJ)": 0.33, "rev-vdW-DF2": 0.21, "RPBE": 0.56, "ωB97M-V": 0.47}, {"member": "XeF₂", "r²SCAN+rVV10": 0.47, "HSE06-D3(BJ)": 0.63, "rev-vdW-DF2": 0.36, "RPBE": 0.53}], "agreement": {"margin": 0.03, "all methods but RPBE": {"on_each_member's_sign": {"agree": 13, "disagree": 0, "too_close_to_tell": 1}, "on_each_pair's_order": {"agree": 80, "disagree": 5, "too_close_to_tell": 6}}, "all methods": {"on_each_member's_sign": {"agree": 13, "disagree": 0, "too_close_to_tell": 1}, "on_each_pair's_order": {"agree": 76, "disagree": 6, "too_close_to_tell": 9}}, "HSE06-D3(BJ) against r²SCAN+rVV10": {"on_each_member's_sign": {"agree": 14, "disagree": 0}, "on_each_pair's_order": {"agree": 81, "disagree": 2, "too_close_to_tell": 8}, "mean_difference": 0.18, "mean_absolute_difference_as_percent_of_the_mean_size": 20.8, "mean_absolute_difference_in_changes_between_members_as_percent_of_their_mean_size": 23.5}, "rev-vdW-DF2 against r²SCAN+rVV10": {"on_each_member's_sign": {"agree": 14, "disagree": 0}, "on_each_pair's_order": {"agree": 85, "disagree": 1, "too_close_to_tell": 5}, "mean_difference": -0.0729, "mean_absolute_difference_as_percent_of_the_mean_size": 7.7, "mean_absolute_difference_in_changes_between_members_as_percent_of_their_mean_size": 9.9}, "ωB97M-V against r²SCAN+rVV10": {"on_each_member's_sign": {"agree": 9, "disagree": 0, "too_close_to_tell": 1}, "on_each_pair's_order": {"agree": 39, "disagree": 2, "too_close_to_tell": 4}, "mean_difference": 0.21, "mean_absolute_difference_as_percent_of_the_mean_size": 29.9, "mean_absolute_difference_in_changes_between_members_as_percent_of_their_mean_size": 47.0}, "RPBE against r²SCAN+rVV10": {"on_each_member's_sign": {"agree": 14, "disagree": 0}, "on_each_pair's_order": {"agree": 78, "disagree": 4, "too_close_to_tell": 9}, "mean_difference": 0.187, "mean_absolute_difference_as_percent_of_the_mean_size": 21.1, "mean_absolute_difference_in_changes_between_members_as_percent_of_their_mean_size": 25.4}}}, {"quantity": "the saddle's energy from the gas, in eV", "methods_and_checks": ["Plane-wave PAW DFT on slabs in the DFT code, with no zero-point terms. A learned potential proposed the structures, r²SCAN+rVV10 converged them, and any other method is a single point on those. This sort of step hasn't been checked against measurements. Where 17 saddles from the same search were set against experiments, mostly for small molecules on silicon and metals, r²SCAN+rVV10's energy from the gas was off by 0.38 eV on average (70% of their mean size), and too low in 16. RPBE has no dispersion term, so can put a state that dispersion binds, as it does a large adsorbed molecule, far too high. The methods' agreement is therefore also counted without it."], "members": [{"member": "Br₂", "note": "Its own record lists a doubt. Its path leads to Br (on 1 S) + Br (on 2 Zn), in a form 0.68 eV above the lowest product found in r²SCAN+rVV10. The barrier to that one wasn't calculated.", "r²SCAN+rVV10": -0.44, "HSE06-D3(BJ)": -0.54, "rev-vdW-DF2": -0.37, "RPBE": 0.39, "ωB97M-V": -0.43}, {"member": "CCl₄", "note": "Its own record lists a doubt. Its saddle is very loose, or another motion's. Its path leads to CCl₃ (near the surface, with no covalent bond to it) + Cl (on 1 Zn), in a form 1.38 eV above the lowest product found in r²SCAN+rVV10. The barrier to that one wasn't calculated.", "r²SCAN+rVV10": 0.47, "HSE06-D3(BJ)": 0.69, "rev-vdW-DF2": 0.5, "RPBE": 1.35}, {"member": "CF₃I", "r²SCAN+rVV10": 1.35, "HSE06-D3(BJ)": 1.53, "rev-vdW-DF2": 1.3, "RPBE": 1.98}, {"member": "CHF₃", "r²SCAN+rVV10": 1.25, "HSE06-D3(BJ)": 1.59, "rev-vdW-DF2": 1.32, "RPBE": 2.01, "ωB97M-V": 1.53}, {"member": "CH₂F₂", "r²SCAN+rVV10": 0.87, "HSE06-D3(BJ)": 1.15, "rev-vdW-DF2": 0.94, "RPBE": 1.56, "ωB97M-V": 1.15}, {"member": "CH₃Cl", "r²SCAN+rVV10": 0.38, "HSE06-D3(BJ)": 0.51, "rev-vdW-DF2": 0.45, "RPBE": 1.17, "ωB97M-V": 0.65}, {"member": "CH₃F", "r²SCAN+rVV10": 0.62, "HSE06-D3(BJ)": 0.88, "rev-vdW-DF2": 0.69, "RPBE": 1.33, "ωB97M-V": 0.87}, {"member": "COF₂", "note": "Its own record lists a doubt.", "r²SCAN+rVV10": 0.38, "HSE06-D3(BJ)": 0.66, "rev-vdW-DF2": 0.51, "RPBE": 1.21, "ωB97M-V": 0.63}, {"member": "ClF₃", "note": "Its own record lists a doubt. Its path leads to ClF₂ (on 1 S and 1 Zn) + F (on 1 Zn), in a form 1.66 eV above the lowest product found in r²SCAN+rVV10. The barrier to that one wasn't calculated.", "r²SCAN+rVV10": -1.15, "HSE06-D3(BJ)": -0.71, "rev-vdW-DF2": -1.11, "RPBE": -0.21}, {"member": "Cl₂", "note": "A path with no barrier was found."}, {"member": "F₂", "note": "A path with no barrier was found."}, {"member": "NF₃", "note": "Its path leads to F (on 1 Zn) + NF₂ (on 1 S), in a form 0.53 eV above the lowest product found in r²SCAN+rVV10. The barrier to that one wasn't calculated.", "r²SCAN+rVV10": 0.03, "HSE06-D3(BJ)": 0.57, "rev-vdW-DF2": 0.04, "RPBE": 0.64, "ωB97M-V": 0.69}, {"member": "PF₃", "note": "At the saddle S56–P61 is 2.59 Å and the angle S56–P61–F62 is 74°, so S56 comes from the side, and not from behind the bond. ", "r²SCAN+rVV10": 1.05, "HSE06-D3(BJ)": 1.14, "rev-vdW-DF2": 1.04, "RPBE": 1.52, "ωB97M-V": 1.25}, {"member": "SF₄", "r²SCAN+rVV10": 0.53, "HSE06-D3(BJ)": 0.87, "rev-vdW-DF2": 0.59, "RPBE": 1.37, "ωB97M-V": 0.98}, {"member": "SF₆", "note": "The path rises with no saddle."}, {"member": "SOCl₂", "note": "Its own record lists a doubt. Its saddle is very loose, or another motion's. Its path leads to Cl (on 1 Zn) + SOCl (on 1 S), in a form 0.53 eV above the lowest product found in r²SCAN+rVV10. The barrier to that one wasn't calculated.", "r²SCAN+rVV10": -0.43, "HSE06-D3(BJ)": -0.45, "rev-vdW-DF2": -0.39, "RPBE": 0.53, "ωB97M-V": -0.25}, {"member": "XeF₂", "r²SCAN+rVV10": -0.19, "HSE06-D3(BJ)": 0.0, "rev-vdW-DF2": -0.16, "RPBE": 0.49}], "agreement": {"margin": 0.03, "all methods but RPBE": {"on_each_member's_sign": {"agree": 12, "disagree": 0, "too_close_to_tell": 2}, "on_each_pair's_order": {"agree": 83, "disagree": 4, "too_close_to_tell": 4}}, "all methods": {"on_each_member's_sign": {"agree": 10, "disagree": 3, "too_close_to_tell": 1}, "on_each_pair's_order": {"agree": 80, "disagree": 6, "too_close_to_tell": 5}}, "HSE06-D3(BJ) against r²SCAN+rVV10": {"on_each_member's_sign": {"agree": 12, "disagree": 0, "too_close_to_tell": 2}, "on_each_pair's_order": {"agree": 84, "disagree": 2, "too_close_to_tell": 5}, "mean_difference": 0.226, "mean_absolute_difference_as_percent_of_the_mean_size": 37.3, "mean_absolute_difference_in_changes_between_members_as_percent_of_their_mean_size": 23.8}, "rev-vdW-DF2 against r²SCAN+rVV10": {"on_each_member's_sign": {"agree": 13, "disagree": 0, "too_close_to_tell": 1}, "on_each_pair's_order": {"agree": 87, "disagree": 0, "too_close_to_tell": 4}, "mean_difference": 0.045, "mean_absolute_difference_as_percent_of_the_mean_size": 8.2, "mean_absolute_difference_in_changes_between_members_as_percent_of_their_mean_size": 5.8}, "ωB97M-V against r²SCAN+rVV10": {"on_each_member's_sign": {"agree": 9, "disagree": 0, "too_close_to_tell": 1}, "on_each_pair's_order": {"agree": 40, "disagree": 3, "too_close_to_tell": 2}, "mean_difference": 0.283, "mean_absolute_difference_as_percent_of_the_mean_size": 47.3, "mean_absolute_difference_in_changes_between_members_as_percent_of_their_mean_size": 26.9}, "RPBE against r²SCAN+rVV10": {"on_each_member's_sign": {"agree": 10, "disagree": 3, "too_close_to_tell": 1}, "on_each_pair's_order": {"agree": 83, "disagree": 3, "too_close_to_tell": 5}, "mean_difference": 0.759, "mean_absolute_difference_as_percent_of_the_mean_size": 116.2, "mean_absolute_difference_in_changes_between_members_as_percent_of_their_mean_size": 19.2}}}, {"quantity": "the adsorption energy, in eV", "methods_and_checks": ["Plane-wave PAW DFT on slabs in the DFT code, with no zero-point terms. A learned potential proposed the structures, r²SCAN+rVV10 converged them, and any other method is a single point on those. This sort of step hasn't been checked against measurements. Where 17 saddles from the same search were set against experiments, mostly for small molecules on silicon and metals, r²SCAN+rVV10's energy from the gas was off by 0.38 eV on average (70% of their mean size), and too low in 16. RPBE has no dispersion term, so can put a state that dispersion binds, as it does a large adsorbed molecule, far too high. The methods' agreement is therefore also counted without it."], "members": [{"member": "Br₂", "note": "Its lowest adsorbed state is an adduct, at -0.87 eV in r²SCAN+rVV10."}, {"member": "CCl₄", "note": "Its own record lists a doubt.", "r²SCAN+rVV10": -0.52, "HSE06-D3(BJ)": -0.58, "rev-vdW-DF2": -0.41, "RPBE": 0.41}, {"member": "CF₃I", "r²SCAN+rVV10": -0.58, "HSE06-D3(BJ)": -0.67, "rev-vdW-DF2": -0.49, "RPBE": 0.1}, {"member": "CHF₃", "r²SCAN+rVV10": -0.35, "HSE06-D3(BJ)": -0.29, "rev-vdW-DF2": -0.24, "RPBE": 0.14, "ωB97M-V": -0.35}, {"member": "CH₂F₂", "r²SCAN+rVV10": -0.42, "HSE06-D3(BJ)": -0.35, "rev-vdW-DF2": -0.3, "RPBE": 0.1, "ωB97M-V": -0.41}, {"member": "CH₃Cl", "r²SCAN+rVV10": -0.59, "HSE06-D3(BJ)": -0.6, "rev-vdW-DF2": -0.49, "RPBE": 0.05, "ωB97M-V": -0.58}, {"member": "CH₃F", "r²SCAN+rVV10": -0.49, "HSE06-D3(BJ)": -0.41, "rev-vdW-DF2": -0.36, "RPBE": 0.04, "ωB97M-V": -0.48}, {"member": "COF₂", "note": "Its own record lists a doubt.", "r²SCAN+rVV10": -0.58, "HSE06-D3(BJ)": -0.49, "rev-vdW-DF2": -0.41, "RPBE": 0.08, "ωB97M-V": -0.57}, {"member": "ClF₃", "note": "Its own record lists a doubt.", "r²SCAN+rVV10": -1.23, "HSE06-D3(BJ)": -0.91, "rev-vdW-DF2": -1.18, "RPBE": -0.46}, {"member": "Cl₂", "r²SCAN+rVV10": -0.45, "HSE06-D3(BJ)": -0.42, "rev-vdW-DF2": -0.41, "RPBE": 0.08, "ωB97M-V": -0.28}, {"member": "NF₃", "r²SCAN+rVV10": -0.29, "HSE06-D3(BJ)": -0.22, "rev-vdW-DF2": -0.18, "RPBE": 0.22, "ωB97M-V": -0.28}, {"member": "PF₃", "r²SCAN+rVV10": -0.55, "HSE06-D3(BJ)": -0.55, "rev-vdW-DF2": -0.35, "RPBE": 0.14, "ωB97M-V": -0.43}, {"member": "SF₄", "r²SCAN+rVV10": -0.7, "HSE06-D3(BJ)": -0.6, "rev-vdW-DF2": -0.56, "RPBE": 0.06, "ωB97M-V": -0.6}, {"member": "SF₆", "note": "Its own record lists a doubt.", "r²SCAN+rVV10": -0.32, "HSE06-D3(BJ)": -0.29, "rev-vdW-DF2": -0.22, "RPBE": 0.22}, {"member": "SOCl₂", "note": "Its own record lists a doubt.", "r²SCAN+rVV10": -0.74, "HSE06-D3(BJ)": -0.78, "rev-vdW-DF2": -0.6, "RPBE": 0.22, "ωB97M-V": -0.72}, {"member": "XeF₂", "r²SCAN+rVV10": -0.66, "HSE06-D3(BJ)": -0.63, "rev-vdW-DF2": -0.52, "RPBE": -0.04}], "agreement": {"margin": 0.03, "all methods but RPBE": {"on_each_member's_sign": {"agree": 15, "disagree": 0}, "on_each_pair's_order": {"agree": 78, "disagree": 9, "too_close_to_tell": 18}}, "all methods": {"on_each_member's_sign": {"agree": 2, "disagree": 13}, "on_each_pair's_order": {"agree": 52, "disagree": 31, "too_close_to_tell": 22}}, "HSE06-D3(BJ) against r²SCAN+rVV10": {"on_each_member's_sign": {"agree": 15, "disagree": 0}, "on_each_pair's_order": {"agree": 86, "disagree": 3, "too_close_to_tell": 16}, "mean_difference": 0.0453, "mean_absolute_difference_as_percent_of_the_mean_size": 12.8, "mean_absolute_difference_in_changes_between_members_as_percent_of_their_mean_size": 41.4}, "rev-vdW-DF2 against r²SCAN+rVV10": {"on_each_member's_sign": {"agree": 15, "disagree": 0}, "on_each_pair's_order": {"agree": 87, "disagree": 2, "too_close_to_tell": 16}, "mean_difference": 0.117, "mean_absolute_difference_as_percent_of_the_mean_size": 20.7, "mean_absolute_difference_in_changes_between_members_as_percent_of_their_mean_size": 19.4}, "ωB97M-V against r²SCAN+rVV10": {"on_each_member's_sign": {"agree": 10, "disagree": 0}, "on_each_pair's_order": {"agree": 36, "disagree": 2, "too_close_to_tell": 7}, "mean_difference": 0.046, "mean_absolute_difference_as_percent_of_the_mean_size": 8.9, "mean_absolute_difference_in_changes_between_members_as_percent_of_their_mean_size": 35.6}, "RPBE against r²SCAN+rVV10": {"on_each_member's_sign": {"agree": 2, "disagree": 13}, "on_each_pair's_order": {"agree": 61, "disagree": 21, "too_close_to_tell": 23}, "mean_difference": 0.655, "mean_absolute_difference_as_percent_of_the_mean_size": 116.1, "mean_absolute_difference_in_changes_between_members_as_percent_of_their_mean_size": 70.4}}}, {"quantity": "the reaction energy, in eV", "methods_and_checks": ["Plane-wave PAW DFT on slabs in the DFT code, with no zero-point terms. A learned potential proposed the structures, r²SCAN+rVV10 converged them, and any other method is a single point on those. This sort of step hasn't been checked against measurements. Where 17 saddles from the same search were set against experiments, mostly for small molecules on silicon and metals, r²SCAN+rVV10's energy from the gas was off by 0.38 eV on average (70% of their mean size), and too low in 16. RPBE has no dispersion term, so can put a state that dispersion binds, as it does a large adsorbed molecule, far too high. The methods' agreement is therefore also counted without it. A member's note names its product. In a plain one just one of the gas's bonds has parted, no halogen has taken the site of one of the surface's anions, and no two of those have bonded. A product that has reacted further can lie far lower, and so doesn't compare with plain ones."], "members": [{"member": "Br₂", "note": "Its own record lists a doubt. Its path ends as Br (on 1 S) + Br (on 2 Zn). It's to the lowest product found, which is at another bond or site than the path. The path's own is -0.47 eV in r²SCAN+rVV10. The lowest product found is Br (on 1 S) + Br (on 1 Zn).", "r²SCAN+rVV10": -1.15, "HSE06-D3(BJ)": -1.25, "rev-vdW-DF2": -1.02, "RPBE": -0.33, "ωB97M-V": -1.13}, {"member": "CCl₄", "note": "Its own record lists a doubt. Its path ends as CCl₃ (near the surface, with no covalent bond to it) + Cl (on 1 Zn), where the CCl₃ is held as a cation, with a Bader charge of +0.6. It's to the lowest product found, which is at another bond or site than the path. The path's own is +0.41 eV in r²SCAN+rVV10. The lowest product found with no other bond of the gas parted is CCl₃ (on 1 S) + Cl (on 1 Zn).", "r²SCAN+rVV10": -0.96, "HSE06-D3(BJ)": -1.06, "rev-vdW-DF2": -0.82, "RPBE": 0.33}, {"member": "CF₃I", "note": "Its path ends as CF₃ (on 1 S) + I (on 1 Zn).", "r²SCAN+rVV10": -1.0, "HSE06-D3(BJ)": -1.07, "rev-vdW-DF2": -0.82, "RPBE": 0.0}, {"member": "CHF₃", "note": "Its path ends as CHF₂ (on 1 S) + F (on 1 Zn). It's to the lowest product found, which is at another bond or site than the path. The path's own is +0.34 eV in r²SCAN+rVV10. The lowest product found with no other bond of the gas parted is another form of CHF₂ (on 1 S) + F (on 1 Zn).", "r²SCAN+rVV10": 0.21, "HSE06-D3(BJ)": 0.35, "rev-vdW-DF2": 0.23, "RPBE": 0.8, "ωB97M-V": 0.25}, {"member": "CH₂F₂", "note": "Its path ends as CH₂F (on 1 S) + F (on 1 Zn). It's to the lowest product found, which is at another bond or site than the path. The path's own is +0.06 eV in r²SCAN+rVV10. The lowest product found with no other bond of the gas parted is another form of CH₂F (on 1 S) + F (on 1 Zn).", "r²SCAN+rVV10": -0.14, "HSE06-D3(BJ)": -0.02, "rev-vdW-DF2": -0.07, "RPBE": 0.45, "ωB97M-V": -0.08}, {"member": "CH₃Cl", "note": "Its path ends as CH₃ (on 1 S) + Cl (on 1 Zn). It's to the lowest product found, which is at another bond or site than the path. The path's own is -0.60 eV in r²SCAN+rVV10. The lowest product found with no other bond of the gas parted is another form of CH₃ (on 1 S) + Cl (on 1 Zn).", "r²SCAN+rVV10": -0.97, "HSE06-D3(BJ)": -1.0, "rev-vdW-DF2": -0.85, "RPBE": -0.25, "ωB97M-V": -0.94}, {"member": "CH₃F", "note": "Its path ends as CH₃ (on 1 S) + F (on 1 Zn). It's to the lowest product found, which is at another bond or site than the path. The path's own is -0.42 eV in r²SCAN+rVV10. The lowest product found with no other bond of the gas parted is another form of CH₃ (on 1 S) + F (on 1 Zn).", "r²SCAN+rVV10": -0.55, "HSE06-D3(BJ)": -0.48, "rev-vdW-DF2": -0.48, "RPBE": -0.02, "ωB97M-V": -0.47}, {"member": "COF₂", "note": "Its own record lists a doubt. Its path ends as COF (on 1 S) + F (on 1 Zn).", "r²SCAN+rVV10": -0.01, "HSE06-D3(BJ)": 0.16, "rev-vdW-DF2": 0.01, "RPBE": 0.62, "ωB97M-V": 0.05}, {"member": "ClF₃", "note": "Its own record lists a doubt. Its path ends as ClF₂ (on 1 S and 1 Zn) + F (on 1 Zn). It's to the lowest product found, which is at another bond or site than the path. The path's own is -1.50 eV in r²SCAN+rVV10. The lowest product found with no other bond of the gas parted is ClF₂ (on 2 Zn) + F (on 1 S).", "r²SCAN+rVV10": -3.16, "HSE06-D3(BJ)": -3.08, "rev-vdW-DF2": -2.93, "RPBE": -2.15}, {"member": "Cl₂", "note": "Its path ends as Cl (on 1 S) + Cl (on 1 Zn). It's to the lowest product found, which is at another bond or site than the path. The path's own is -0.96 eV in r²SCAN+rVV10. The lowest product found is another form of Cl (on 1 S) + Cl (on 1 Zn).", "r²SCAN+rVV10": -1.5, "HSE06-D3(BJ)": -1.51, "rev-vdW-DF2": -1.36, "RPBE": -0.78, "ωB97M-V": -1.45}, {"member": "F₂", "note": "Its path ends as F (on 1 S) + F (on 1 Zn). It's to the lowest product found, which is at another bond or site than the path. The path's own is -3.37 eV in r²SCAN+rVV10. The lowest product also has Zn53–S58 parted, which its energy includes. The lowest product found with no halogen in an anion's site and no new bond between anions is another form of F (on 1 S) + F (on 1 Zn). DFT also met a lower product, in which F61 has taken S60's site and the surface's S59 and S60 have bonded, for a reaction energy of -4.80 eV in r²SCAN+rVV10.", "r²SCAN+rVV10": -3.89, "HSE06-D3(BJ)": -3.66, "rev-vdW-DF2": -3.76, "RPBE": -3.15, "ωB97M-V": -3.89}, {"member": "NF₃", "note": "Its path ends as F (on 1 Zn) + NF₂ (on 1 S). It's to the lowest product found, which is at another bond or site than the path. The path's own is -0.32 eV in r²SCAN+rVV10. The lowest product found with no other bond of the gas parted is another form of F (on 1 Zn) + NF₂ (on 1 S).", "r²SCAN+rVV10": -0.85, "HSE06-D3(BJ)": -0.69, "rev-vdW-DF2": -0.84, "RPBE": -0.27, "ωB97M-V": -0.84}, {"member": "PF₃", "note": "Its path ends as F (on 1 Zn) + PF₂ (on 1 S). It's to the lowest product found. The path's own is +0.62 eV in r²SCAN+rVV10. The lowest product found with no other bond of the gas parted is another form of F (on 1 Zn) + PF₂ (on 1 S).", "r²SCAN+rVV10": 0.6, "HSE06-D3(BJ)": 0.62, "rev-vdW-DF2": 0.63, "RPBE": 1.22, "ωB97M-V": 0.72}, {"member": "SF₄", "note": "Its path ends as F (on 1 Zn) + SF₃ (on 1 S and 1 Zn). It's to the lowest product found, which is at another bond or site than the path. The path's own is -0.13 eV in r²SCAN+rVV10. The lowest product also has Zn54–S57 parted, which its energy includes. r²SCAN+rVV10 chose that product, and in RPBE the record's other one is lower. The lowest product found with no other bond of the gas parted is F (on 2 Zn) + SF₃ (on 1 S and 1 Zn).", "r²SCAN+rVV10": -0.19, "HSE06-D3(BJ)": 0.01, "rev-vdW-DF2": -0.09, "RPBE": 0.75, "ωB97M-V": -0.08}, {"member": "SF₆", "note": "Its own record lists a doubt. It's to the lowest product found. The lowest product found with no other bond of the gas parted, no halogen in an anion's site and no new bond between anions is F + SF₅. DFT also met a lower product, in which the surface's S56 and S58 have bonded, for a reaction energy of -0.39 eV in r²SCAN+rVV10.", "r²SCAN+rVV10": 0.22, "HSE06-D3(BJ)": 0.37, "rev-vdW-DF2": 0.14, "RPBE": 0.94}, {"member": "SOCl₂", "note": "Its own record lists a doubt. Its path ends as Cl (on 1 Zn) + SOCl (on 1 S). It's to the lowest product found, which is at another bond or site than the path. The path's own is -0.51 eV in r²SCAN+rVV10. The lowest product found with no other bond of the gas parted is another form of Cl (on 1 Zn) + SOCl (on 1 S).", "r²SCAN+rVV10": -1.04, "HSE06-D3(BJ)": -1.15, "rev-vdW-DF2": -0.87, "RPBE": 0.14, "ωB97M-V": -1.1}, {"member": "XeF₂", "note": "Its path ends as F (on 1 Zn) + XeF (on 1 S). It's to the lowest product found, which is at another bond or site than the path. The path's own is -0.57 eV in r²SCAN+rVV10. The lowest product found with no other bond of the gas parted is F (on 1 Zn) + XeF (on 1 S and 1 Zn).", "r²SCAN+rVV10": -0.95, "HSE06-D3(BJ)": -0.79, "rev-vdW-DF2": -0.81, "RPBE": 0.03}], "agreement": {"margin": 0.03, "all methods but RPBE": {"on_each_member's_sign": {"agree": 14, "disagree": 0, "too_close_to_tell": 3}, "on_each_pair's_order": {"agree": 121, "disagree": 0, "too_close_to_tell": 15}}, "all methods": {"on_each_member's_sign": {"agree": 9, "disagree": 4, "too_close_to_tell": 4}, "on_each_pair's_order": {"agree": 114, "disagree": 16, "too_close_to_tell": 6}}, "HSE06-D3(BJ) against r²SCAN+rVV10": {"on_each_member's_sign": {"agree": 14, "disagree": 0, "too_close_to_tell": 3}, "on_each_pair's_order": {"agree": 129, "disagree": 0, "too_close_to_tell": 7}, "mean_difference": 0.0635, "mean_absolute_difference_as_percent_of_the_mean_size": 11.0, "mean_absolute_difference_in_changes_between_members_as_percent_of_their_mean_size": 11.1}, "rev-vdW-DF2 against r²SCAN+rVV10": {"on_each_member's_sign": {"agree": 16, "disagree": 0, "too_close_to_tell": 1}, "on_each_pair's_order": {"agree": 122, "disagree": 0, "too_close_to_tell": 14}, "mean_difference": 0.0953, "mean_absolute_difference_as_percent_of_the_mean_size": 10.2, "mean_absolute_difference_in_changes_between_members_as_percent_of_their_mean_size": 7.2}, "ωB97M-V against r²SCAN+rVV10": {"on_each_member's_sign": {"agree": 11, "disagree": 0, "too_close_to_tell": 1}, "on_each_pair's_order": {"agree": 64, "disagree": 0, "too_close_to_tell": 2}, "mean_difference": 0.0433, "mean_absolute_difference_as_percent_of_the_mean_size": 5.8, "mean_absolute_difference_in_changes_between_members_as_percent_of_their_mean_size": 4.7}, "RPBE against r²SCAN+rVV10": {"on_each_member's_sign": {"agree": 9, "disagree": 4, "too_close_to_tell": 4}, "on_each_pair's_order": {"agree": 116, "disagree": 12, "too_close_to_tell": 8}, "mean_difference": 0.804, "mean_absolute_difference_as_percent_of_the_mean_size": 78.6, "mean_absolute_difference_in_changes_between_members_as_percent_of_their_mean_size": 21.1}}}]}